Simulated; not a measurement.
{"step": "CFO* → CO* + F*", "face": "Ir(111)", "about": "Part of a network of reactions for the thermal atomic layer deposition of Ir on itself. The slab was cut from the crystal at rev-vdW-DF2's lattice (a = 3.859 Å), and is 11.1 Å thick, with its lowest 67% of atoms held. In rev-vdW-DF2's tests of this slab with Cl, CO and an adatom, a finer k-mesh than the energies' moved an energy of adsorption by up to 0.02 eV (1.0%), a wider cell (where the site was the same) by 0.05 eV (2.3%), and more held layers by 0.06 eV (2.9%), where the percentages are of those energies' mean size.", "method": "Plane-wave PAW DFT in our DFT code. rev-vdW-DF2 made the structures and vibrations, from starts that learned potentials proposed, and r²SCAN+rVV10, optB88-vdW and RPBE are single points on those structures. optB88-vdW is close kin to rev-vdW-DF2, so their agreement shows little, and RPBE has no dispersion, so it binds large fragments too weakly. A star marks what is adsorbed. Each fragment is alone in its cell on a clean face, where a film that grows is crowded and rough. Energies are electronic, with no zero-point energy unless they say so. The slab is Ir96, with its lowest 64 atoms held, in a cell of 1.03 nm² by 27.5 Å, with a dipole correction. Its k-mesh is 2×2 shifted for structures and 3×3 shifted for energies, which are extrapolated from a Gaussian smearing of 0.2 eV. Each energy had a search for lower electronic states. rev-vdW-DF2's also tested for a magnet, and the other methods have spin only where it found one. Wavenumbers are with the slab held still, so by the reduced mass the stretch of a bond to one of its atoms is too low, by up to about half where that atom is much the lighter. Reactants and products are each at their lowest found, and apart, from runs that aren't among those timed here. Atoms count as bonded within 1.22 times the sum of their covalent radii plus 0.1 Å, and hollows of different stacking aren't told apart.", "search": "The learned potential PET-MAD began 18 scans and 40 guesses with the bonds half made, and refined the lowest, which it also tried at 24 other places. Another learned potential climbed from 32 copies of the lowest tops. DFT tried 1 of the lowest paths, and a lower one may exist. Moves between sites and conformers are taken to be faster than the step. One calculator jumped between all these structures, which is the likely cause of any warning on its trajectory's energy.", "known_errors": ["Against 15 barriers of small molecules on Ru, Rh, Ir and NiAl, derived from measurements (three are those of functionals that match molecular beams, one of them RPBE), the mean absolute error was 0.41 eV (46% of the mean size) in rev-vdW-DF2, 0.50 (55%) in r²SCAN+rVV10, 0.35 (39%) in optB88-vdW and 0.16 (18%) in RPBE. On average rev-vdW-DF2 put the 7 from the gas 0.56 eV (77%) too low, the 5 splittings on the surface 0.29 eV (31%) too low and the 3 recombinations 0.28 eV (22%) too high. In rev-vdW-DF2, 29 differences between them of over 0.2 eV (0.87 on average) were 58% off, and 86% had the right sign. So rev-vdW-DF2 missed our pass mark (0.2 eV and 25%, with differences under 50% off and 85% right in sign). RPBE met it. Trends between faces are barely tested. No measured case had a halogen, a precursor or a large ligand, or was on Mo or a silicide.", "A random 162 steps were searched again on PET-MAD alone, about three times as hard and from another seed. In rev-vdW-DF2 its top was over 0.1 eV lower (about 14% of a typical barrier) in 24, and that much higher in 11. Only 10 of the lower ones were converged saddles that lead to the products, and those were at most 0.5 eV lower.", "As a test of the program alone, VASP made r²SCAN+rVV10 single points on the same structures for 1099 steps of smaller fragments without spin. Its barriers differed from our DFT code's by a mean 0.004 eV (0.6% of their mean size), and by at most 0.03."], "outcome": "The top is a saddle that was converged on DFT's forces, with a negative curvature along its mode. DFT relaxations from its two sides gave the structures before and after it. Those could stop at 0.05 eV/Å, so either may be a shelf and no true minimum.", "top_above_the_reactants_eV": {"rev-vdW-DF2": 0.3, "r²SCAN+rVV10": 0.36, "optB88-vdW": 0.24, "RPBE": 0.18, "range": "0.18 eV, 67% of their mean size (0.12 eV without RPBE)"}, "reaction_energy_eV": {"rev-vdW-DF2": -0.64, "r²SCAN+rVV10": -0.68, "optB88-vdW": -0.73, "RPBE": -0.81, "range": "0.17 eV, 24% of their mean size (0.09 eV without RPBE)", "signs": "agree"}, "rates": {"about": "By transition-state theory, at kT/h over the highest in free energy of the top and the two sides, with no tunnelling, diffusion or count of equivalent paths. Where two fragments meet, a constant is per site, and is to be multiplied by both coverages. The adsorbate's atoms vibrate harmonically on a rigid slab, with imaginary modes and those under 50 cm⁻¹ raised to that, which understates the entropy of what is loosely bound.", "°C": [200, 300, 400], "forward": {"rev-vdW-DF2_zero_point_change_to_the_top_eV": -0.04, "rev-vdW-DF2_prefactor_over_the_top_at_300_°C_per_s": "1.4e+13", "log10_rate_constant_per_s": {"rev-vdW-DF2": [10.3, 10.9, 11.3], "r²SCAN+rVV10": [9.6, 10.3, 10.8], "optB88-vdW": [10.9, 11.4, 11.7], "RPBE": [11.6, 11.9, 12.1], "range": [2.0, 1.6, 1.3], "range_without_RPBE": [1.3, 1.1, 0.9]}}, "backward": {"rev-vdW-DF2_zero_point_change_to_the_top_eV": 0.0, "rev-vdW-DF2_prefactor_over_the_top_at_300_°C_per_s": "1.4e+12", "log10_rate_constant_per_s": {"rev-vdW-DF2": [2.2, 3.9, 5.1], "r²SCAN+rVV10": [1.1, 3.0, 4.4], "optB88-vdW": [1.9, 3.7, 4.9], "RPBE": [1.6, 3.4, 4.7], "range": [1.1, 0.9, 0.7], "range_without_RPBE": [1.1, 0.9, 0.7]}}}, "in_rev-vdW-DF2": {"apart": {"CFO*": "O to 1 Ir; C to 1 Ir", "CO*": "C to 1 Ir", "F*": "F to 1 Ir"}, "along_the_path": {"before": {"eV_against_the_top_on_the_structures_mesh": -0.29, "parting_C2–F3_Å": 1.34, "bonded": "O to 1 Ir; C to 1 Ir"}, "top": {"eV_against_the_top_on_the_structures_mesh": 0.0, "parting_C2–F3_Å": 1.49, "bonded": "C to 1 Ir"}, "after": {"eV_against_the_top_on_the_structures_mesh": -0.96, "parting_C2–F3_Å": 2.88, "bonded": "C to 1 Ir; F to 1 Ir"}}, "at_the_top": {"bonds_to_the_slab_Å": {"C2–Ir(s)": [2.0]}, "own_bonds_Å": {"O1–C2": 1.18, "C2–F3": 1.49}, "bader_charge_e": -0.39, "bader_charges_e": {"O1": -1.1, "C2": 1.28, "F3": -0.57}, "work_function_eV": {"clean": 5.75, "with_it": 6.28}, "d_band_centre_of_the_bonded_atoms_when_clean_eV": -2.13, "largest_move_of_a_slab_atom_Å": 0.13, "wavenumbers_cm-1": "69i 51 77 242 306 468 517 705 1805", "structure_Å": "O1 0.00 0.00 3.06; C2 0.35 0.61 2.11; F3 1.07 1.88 2.40; Ir(s) 0.20 0.36 0.13"}}, "run_times": ["a search for a fragment's poses with the learned potential PET-MAD (99 atoms): 493 s on 16 vCPUs (AMD EPYC).", "a search for a step's saddles with the learned potential PET-MAD (99 atoms): 2,185 s on 16 vCPUs (Intel Xeon).", "rev-vdW-DF2 search for a saddle and its ends in our DFT code, with the learned potential PET-MAD choosing the steps (99 atoms): 841 s on 16 vCPUs (AMD EPYC).", "rev-vdW-DF2 relaxation of a slab in our DFT code (96 atoms): 58 s on 16 vCPUs (AMD EPYC).", "rev-vdW-DF2 single point on a slab in our DFT code, with a search for lower electronic states, 3 runs (96 to 99 atoms): 30 to 1,481 s each on 16 vCPUs (AMD EPYC, Intel Xeon).", "r²SCAN+rVV10 single point on a slab in our DFT code, with a search for lower electronic states, 2 runs (96 to 99 atoms): 206 to 292 s each on 16 vCPUs (AMD EPYC).", "optB88-vdW single point on a slab in our DFT code, with a search for lower electronic states, 2 runs (96 to 99 atoms): 52 to 294 s each on 16 vCPUs (AMD EPYC, Intel Xeon).", "RPBE single point on a slab in our DFT code, with a search for lower electronic states, 2 runs (96 to 99 atoms): 39 to 131 s each on 16 vCPUs (AMD EPYC, Intel Xeon).", "searches for saddles and their ends with a learned potential, and not DFT (99 atoms): 9 s on one shared H100.", "rev-vdW-DF2 force constants of an adsorbate by finite differences in our DFT code (99 atoms): 458 s on 16 vCPUs (AMD EPYC)."]}